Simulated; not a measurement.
{"formula": "SrNb5Se8", "space_group": "C2/m", "property": "surface energy and work function", "of": {"face": "(0 0 1)", "terminations": ["Se, with Se at 0.14 Å and Se at 0.41 Å beneath it as cut", "Nb, with SrSe2 at 1.11 Å beneath it as cut"]}, "method": {"name": "r²SCAN on a slab", "program": "dft", "known_error": "In our r²SCAN tests on four faces of Fe and Ni, work functions were 0.25 to 1.0 eV too low, and Fe's mean surface energy matched measurement; other magnets' are untested."}, "notes": ["The slab was started in the crystal's magnetic order, and no other was tried at the face.", "The surface stress is rough: in our test on one face of a metal, it went from 0.8 to 1.9 N/m with the mesh and the thickness.", "The cut breaks 9.2 Nb–Se (2.69 to 2.84 Å) and 9.2 Sr–Se (3.29 to 3.52 Å) bonds per nm², for the two new faces together.", "The slab's two sides differ, so its energy and stress are their means, and any pair of numbers is in the order of the terminations.", "The slab is bare and stoichiometric. A learned potential (PET-OMat) chose its cut and starting positions, from which r²SCAN relaxed it, with its middle held. A reconstruction may have been missed, and no other thickness was tried."], "caution": "The crystal's structure or ground state is in some doubt; see the notes after the results.", "structure": {"cell": {"a": 18.331, "b": 3.543, "c": 9.366, "beta": 104.69}, "sites": [["Sr", "2a", 0, 0, 0], ["Nb", "2d", 0, 0.5, 0.5], ["Nb", "4i", 0.1403, 0, 0.486], ["Nb", "4i", 0.2125, 0, 0.8773], ["Se", "4i", 0.0744, 0, 0.689], ["Se", "4i", 0.2603, 0, 0.3408], ["Se", "4i", 0.3544, 0, 0.9988], ["Se", "4i", 0.4223, 0, 0.7045]], "relaxed_in": "r²SCAN", "starting_structure": "a calculated one from the Materials Project", "slab": {"atoms": 28, "thickness_A": 18.1, "surface_cell": {"a": 3.54, "b": 9.34, "gamma": 100.9}}}, "values": {"mean_surface_energy_J_per_m2": 0.71, "work_function_eV": [5.33, 3.17], "mean_tensile_surface_stress_averaged_over_directions_N_per_m": 0.2, "outer_atoms_move_out_from_slab_middle_A": [{"Se": -0.04}, {"Nb": -0.18}]}, "ground_state": {"method": "r²SCAN", "program": "dft", "energy_above_hull_meV_per_atom": 110, "magnetic_order": "antiferromagnetic", "kind_of_order_is_decided_in_this_method": false}, "notes_on_the_results": {"notes": ["The remaining notes are on the crystal's structure and ground state.", "The magnetic order is undecided, since the lowest states are too close to rank with confidence. DFT often gives a metal weak moments that the real one lacks, so this one's may not be real."]}, "run_times": {"this_property": ["The learned potential PET-OMat, first guess at the structure, which DFT may not use (28 atoms): 9 s on 4 vCPUs (AMD EPYC).", "The learned potential PET-OMat, screening and relaxations of candidate slabs, 3 runs (at most 96 atoms): from 79 s (1 face) to 4.2 min (9 faces) on 16 vCPUs (AMD EPYC), summing to 7.8 min.", "r²SCAN relaxation in a fixed cell, 6 runs (spin-polarised, cell with vacuum): from 4.8 min (28 atoms, 44 k-points, 7 steps) to 22 min (56 atoms, 22 k-points, 10 steps) on 16 vCPUs (AMD EPYC), summing to 74 min.", "r²SCAN single point, 9 runs: from 2.0 min (28 atoms, 432 k-points) to 8.4 min (56 atoms, 48 k-points, spin-polarised, cell with vacuum) on 16 vCPUs (AMD EPYC), summing to 44 min.", "Together these used 33 vCPU-hours.", "These runs were for 5 cuts of its faces together."]}}